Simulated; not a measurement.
{"formula": "BaLaCl5", "space_group": "C2/c", "property": "relaxed structure and formation energy", "method": {"name": "r²SCAN+rVV10", "program": "dft"}, "notes": ["A learned potential took the relaxation's first steps, and DFT finished it. No distortion of lower symmetry was looked for, except any that an order of spins or orbitals brings, so the crystal may be unstable against one.", "The hull is built from a list of measured and predicted phases of these elements, in the same method. Most of those were relaxed by a learned potential and then loosely by DFT, which in a few left the potential's cell as it was.", "A label such as Cl1 counts that element's sites, in the structure's order.", "The formation energy is relative to bcc Ba, double hcp La and Cl₂ molecules.", "The gap of a halide in r²SCAN+rVV10 is typically 25 to 35% too narrow, by our tests."], "values": {"formation_energy_eV_per_atom": -2.935, "energy_above_hull_meV_per_atom": 10, "cohesive_energy_eV_per_atom": 4.79, "band_gap_eV": 4.46, "gap_is_direct": false, "least_direct_gap_eV": 4.49, "density_g_per_cm3": 3.97, "volume_Å3_per_atom": 27.09, "magnetic_order": "none", "dimensions_of_bonding": 3, "is_polar": false, "nearest_neighbours_Å": {"La–Cl": 2.86, "Ba–Cl": 3.17}, "neighbours": {"Ba": "10 Cl at 3.17 to 3.58 Å", "La": "8 Cl at 2.86 to 2.96 Å [LaCl₈ square antiprism]", "Cl1": "2 La at 2.96 Å (139° apart) and 2 Ba at 3.58 Å", "Cl2": "1 La at 2.87 Å and 3 Ba (1 at 3.17, 1 at 3.22 and 1 at 3.31 Å)", "Cl3": "2 La at 2.86 and 2.89 Å (108° apart) and 1 Ba at 3.20 Å"}, "lowest_mixture_of_other_formulas": [{"formula": "Ba9La5Cl33", "space_group": "P-1", "share_of_atoms": 0.746, "formation_energy_eV_per_atom": -2.97, "structure_is_from": "the Materials Project"}, {"formula": "LaCl3", "space_group": "P6_3/m", "share_of_atoms": 0.254, "formation_energy_eV_per_atom": -2.871, "structure_is_from": "the Materials Project"}], "energy_above_that_mixture_meV_per_atom": 10}, "structure": {"cell": {"a": 5.559, "b": 19.661, "c": 6.95, "beta": 92.97}, "sites": [["Ba", "4e", 0, 0.1747, 0.25], ["La", "4e", 0, 0.4213, 0.25], ["Cl", "4e", 0, 0.8691, 0.25], ["Cl", "8f", 0.0063, 0.3074, 0.9918], ["Cl", "8f", 0.2484, 0.464, 0.6049]], "relaxed_in": "r²SCAN+rVV10", "before_relaxation": {"source": "a calculated one from the Alexandria database", "space_group": "C2/c", "cell": {"a": 5.603, "b": 20.01, "c": 7.107, "beta": 93.58}, "sites": [["Ba", "4e", 0, 0.1753, 0.25], ["La", "4e", 0, 0.4225, 0.25], ["Cl", "4e", 0, 0.8733, 0.25], ["Cl", "8f", 0.0061, 0.3088, 0.9962], ["Cl", "8f", 0.2432, 0.4637, 0.6036]]}}, "notes_on_the_results": {"notes": ["Through its 10 Cl, Ba shares faces with 2 La, edges with 6 Ba and 3 La, and corners with 2 Ba and 2 La. Through its 8 Cl, La shares faces with 2 Ba, edges with 3 Ba and 2 La, and corners with 2 Ba and 2 La.", "Learned potentials relaxed some other structures of this formula and put them higher, and DFT didn't calculate them, so one may still be lower. The nearest are in space groups P-1 and P2_1/c, and are estimated to lie about 45 and 50 meV per atom higher.", "The relaxed crystal is itself among the listed phases, one from Alexandria.", "No moments survive from a start with parallel spins.", "The band gap is indirect, from Γ to the zone-boundary point k = (0.5, 0.5, 0). The least direct gap lies at Γ. Here k is in the reciprocal axes of the conventional cell."], "on_the_method": {"known_error": "On compounds with a large volume per atom in our tests, it missed measured formation enthalpies by 0.06 eV per atom and volumes by 1.7% on average. Its competing phases and elements may have used any of our builds. Put on one zero, their energies agreed within 0.13 meV per atom in nine of ten, but about one magnetic run in fifty ended in another state."}}, "run_times": {"relaxation_and_ground_state": ["The learned potential PET-MAD, first guess at the structure, which DFT may not use (14 atoms): 18 s on 4 vCPUs (AMD EPYC).", "r²SCAN+rVV10 single point, 2 runs (14 atoms): 4 s (36 k-points, spin-polarised) and 4 s (108 k-points) on 16 vCPUs (AMD EPYC).", "r²SCAN+rVV10 relaxation (14 atoms, 36 k-points, 6 steps): 5 s on 16 vCPUs (AMD EPYC).", "r²SCAN+rVV10 single point with band energies, 2 runs (14 atoms, 36 k-points): 10 s (bands at 25 k-points) and 16 s (bands at 85 k-points) on 16 vCPUs (Intel Xeon).", "Together these used 12 vCPU-minutes."]}}